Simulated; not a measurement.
{"formula": "K3NaP2O6F2", "space_group": "P-3m1", "property": "Seebeck coefficient against doping and temperature", "of": {"carriers": "holes"}, "method": {"name": "Boltzmann equation at a constant relaxation time, on r²SCAN's bands with spin–orbit coupling", "program": "The DFT code and BoltzTraP2 26.3.1", "known_error": "In our only tests with gaps over 1 eV in r²SCAN, on three oxides and TiCoSb, whose gaps reach 2.2 eV, it fell short of all 14 measured coefficients, typically by a third."}, "notes": ["BoltzTraP2 interpolated the bands from 61 k-points that symmetry leaves distinct, and misses further points near the edges by about 1 meV.", "Each mass is that of one parabolic band with as many holes and the same conductivity or Seebeck coefficient.", "While one sign of carrier conducts, the coefficient depends on how the relaxation time changes with energy, and not on its length. The second set of values has scattering in proportion to the density of states, which in doped crystals missed measurements by more, nearly always falling short, and sometimes had the wrong sign.", "The highest power factor is sought among the dopings of 10¹⁷ to 10²¹ per cm³ that give the coefficient the carriers' own sign, and leave the Fermi level within 0.5 eV of the gap.", "Doping only moves the Fermi level in the static crystal's bands, which is crude at 10²¹ per cm³. Phonon drag and polarons are left out, and whether the crystal can be so doped or so heated isn't calculated.", "The remaining notes are on the crystal's structure and ground state.", "The gap in r²SCAN is typically 20 to 30% too narrow, by our tests."], "caution": "Some of these results are doubtful; see the notes after them.", "structure": {"cell": {"a": 5.73, "c": 7.351}, "sites": [["K", "1a", 0, 0, 0], ["K", "2d", "1/3", "2/3", 0.3317], ["Na", "1b", 0, 0, 0.5], ["P", "2d", "1/3", "2/3", 0.7554], ["O", "6i", 0.1857, 0.8143, 0.7062], ["F", "2d", "1/3", "2/3", 0.9771]], "relaxed_in": "r²SCAN", "starting_structure": "a measured one from the Crystallography Open Database"}, "values": {"net_doping_per_cm3": [1e+18, 1e+19, 1e+20, 1e+21], "seebeck_coefficient_microvolt_per_K": {"300 K": [664, 465, 269, 102], "600 K": [744, 546, 349, 160], "900 K": [781, 583, 385, 188]}, "seebeck_coefficient_with_scattering_by_density_of_states_microvolt_per_K": {"300 K": [628, 430, 232, 52], "600 K": [696, 497, 299, 110], "900 K": [737, 538, 340, 144]}, "seebeck_coefficient_by_axis_microvolt_per_K": {"a": {"300 K": [664, 466, 269, 102], "600 K": [744, 546, 349, 160], "900 K": [781, 583, 385, 188]}, "c": {"300 K": [620, 423, 231, 95], "600 K": [731, 533, 338, 162], "900 K": [784, 589, 392, 202]}}, "conductivity_over_relaxation_time_1e18_per_ohm_m_s": {"300 K": [0.0095, 0.095, 0.94, 8.4], "600 K": [0.0078, 0.078, 0.77, 7.0], "900 K": [0.0061, 0.061, 0.6, 5.5]}, "conductivity_over_relaxation_time_by_axis_1e18_per_ohm_m_s": {"a": {"300 K": [0.014, 0.14, 1.4, 13], "600 K": [0.012, 0.12, 1.2, 10], "900 K": [0.0091, 0.091, 0.9, 8.2]}, "c": {"300 K": [4.9e-05, 0.00048, 0.0044, 0.03], "600 K": [3.2e-05, 0.00032, 0.0031, 0.026], "900 K": [2.4e-05, 0.00024, 0.0024, 0.022]}}, "fermi_level_below_the_valence_band_top_eV": {"300 K": [-0.14, -0.08, -0.02, 0.08], "600 K": [-0.34, -0.22, -0.1, 0.04], "900 K": [-0.56, -0.38, -0.2, 0.0]}, "conductivity_mass_in_electron_masses": {"300 K": [3.0, 3.0, 3.0, 3.4], "600 K": [3.6, 3.6, 3.6, 4.0], "900 K": [4.6, 4.6, 4.7, 5.2]}, "seebeck_mass_in_electron_masses": {"300 K": [3.7, 3.7, 3.7, 3.7], "600 K": [3.5, 3.5, 3.5, 3.3], "900 K": [3.1, 3.1, 3.1, 2.9]}, "highest_power_factor_over_relaxation_time_1e10_W_per_m_K2_s": {"300 K": 9.2, "600 K": 18, "900 K": 19}, "doping_at_that_power_factor_per_cm3": {"300 K": 5e+20, "600 K": 8e+20, "900 K": 1e+21}, "seebeck_coefficient_at_that_power_factor_microvolt_per_K": {"300 K": 146, "600 K": 174, "900 K": 191}, "gap_of_these_bands_eV": 5.44}, "ground_state": {"method": "r²SCAN", "program": "dft", "energy_above_hull_meV_per_atom": 0, "magnetic_order": "none"}, "notes_on_the_results": {"notes": ["The bands have a gap of 5.44 eV, against a gap of 5.44 eV without spin–orbit coupling.", "Within 0.3 eV of their top, the valence bands have maxima at Γ (one valley) and at A (one valley, 0.08 eV lower). Valleys with a barrier of under 15 meV between them count as one.", "The values without an axis are for grains of all orientations side by side. It can conduct under 5% as well along c as it does at best, so the coefficient there is of little use."]}, "run_times": {"this_property": ["r²SCAN+SOC single point with band energies, 3 runs (14 atoms, 48 k-points): from 6 s (bands at 12 k-points) to 9 s (bands at 31 k-points) on 16 vCPUs (AMD EPYC), summing to 23 s.", "BoltzTraP2, band interpolation and Boltzmann transport (14 atoms, 7 bands, 61 irreducible k-points): 6 s on 4 vCPUs (AMD EPYC).", "BoltzTraP2, band interpolation and search for valleys (14 atoms, 7 bands, 61 irreducible k-points): 3 s on 4 vCPUs (AMD EPYC).", "Together these used 6.7 vCPU-minutes."]}}